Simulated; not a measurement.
{"formula": "LiZrO(PO4)", "space_group": "C2/c", "property": "electric field gradients and quadrupole couplings", "method": {"name": "r²SCAN", "program": "dft", "known_error": "In our tests on 74 crystals, 83 quadrupole couplings of various elements lay typically 10% from the measured ones, and within 25% four times in five, though small ones can be far off."}, "notes": ["The gradients are for atoms at rest. Vzz is the tensor's principal value of largest size. A coupling is the size of eQVzz/h, for the isotope's tabulated quadrupole moment Q (Stone, IAEA, INDC(NDS)-0833, 2021). A site's number counts its element's sites in the structure's order.", "The remaining notes are on the crystal's structure and ground state.", "The gap in r²SCAN is typically 20 to 30% too narrow, by our tests."], "values": {"sites": {"Li": {"Vzz_1e21_V_per_m2": -0.26, "asymmetry": 0.53, "Vzz_axis": "along b (towards a neighbouring O)", "isotope": "7Li", "quadrupole_coupling_size_MHz": 0.253, "highest_NQR_line_MHz": 0.132}, "Zr": {"Vzz_1e21_V_per_m2": -17.0, "asymmetry": 0.25, "isotope": "91Zr", "quadrupole_coupling_size_MHz": 72.4, "highest_NQR_line_MHz": 21.4}, "P": {"Vzz_1e21_V_per_m2": 0.69, "asymmetry": 0.54}, "O1": {"Vzz_1e21_V_per_m2": -1.54, "asymmetry": 0.56, "isotope": "17O", "quadrupole_coupling_size_MHz": 0.951, "highest_NQR_line_MHz": 0.27}, "O2": {"Vzz_1e21_V_per_m2": 8.98, "asymmetry": 0.06, "isotope": "17O", "quadrupole_coupling_size_MHz": 5.56, "highest_NQR_line_MHz": 1.67}, "O3": {"Vzz_1e21_V_per_m2": 9.22, "asymmetry": 0.25, "isotope": "17O", "quadrupole_coupling_size_MHz": 5.7, "highest_NQR_line_MHz": 1.69}}}, "structure": {"cell": {"a": 7.604, "b": 8.024, "c": 7.54, "beta": 118.77}, "sites": [["Li", "4e", 0, 0.3195, 0.25], ["Zr", "4a", 0, 0, 0], ["P", "4e", 0, 0.6384, 0.25], ["O", "4e", 0, 0.0888, 0.25], ["O", "8f", 0.017, 0.2522, 0.5919], ["O", "8f", 0.1802, 0.4812, 0.8517]], "relaxed_in": "r²SCAN", "starting_structure": "a calculated one from the Alexandria database"}, "ground_state": {"method": "r²SCAN", "program": "dft", "energy_above_hull_meV_per_atom": 41, "magnetic_order": "none"}, "run_times": {"this_property": ["r²SCAN single point with electric field gradients (16 atoms, 180 k-points): 25 s on 4 vCPUs (Intel Xeon)."]}}